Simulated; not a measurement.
{"fragment": "HCHO", "formula": "CH2O", "covered_by": "dmpd*, 2 in the cell, or 1.3 a nm²", "abbreviations": {"dmpd": "2,4-dimethylpentadienyl, C7H11"}, "face": "Ru(0001)", "about": "Part of a network of reactions for the thermal atomic layer deposition of Ru on itself. The slab was cut from the crystal at rev-vdW-DF2's lattice (a = 2.711, c = 4.276 Å), and is 6.4 Å thick, with its lowest 50% of atoms held. In rev-vdW-DF2's tests of this slab with Cl, CO and an adatom, a finer k-mesh than the energies' moved an energy of adsorption by up to 0.01 eV (0.5%), a wider cell (where the site was the same) by 0.01 eV (0.6%), and more held layers by 0.07 eV (3.3%), where the percentages are of those energies' mean size.", "method": "Plane-wave PAW DFT in our DFT code. rev-vdW-DF2 made the structures and vibrations, from starts that learned potentials proposed, and r²SCAN+rVV10, optB88-vdW and RPBE are single points on those structures. optB88-vdW is close kin to rev-vdW-DF2, so their agreement shows little. RPBE has no dispersion, so it binds large fragments too weakly, to the slab and to each other. A star marks what is adsorbed. Energies are electronic, with no zero-point energy unless they say so. PET-MAD ran with D3 dispersion. The slab is Ru100, with its lowest 50 atoms held, in a cell of 1.59 nm² by 25 Å, with a dipole correction. Its k-mesh is 2×2 shifted for structures and 3×3 shifted for energies, which are extrapolated from a Gaussian smearing of 0.2 eV. Each energy had a search for lower electronic states. rev-vdW-DF2's also tested for a magnet, and the other methods have spin only where it found one. In a bond or a structure the slab's atoms are marked (s) and the layer's (l), and z is from the slab's highest atom under the layer alone. Atoms count as bonded within 1.22 times the sum of their covalent radii plus 0.1 Å, and hollows of different stacking aren't told apart. Wavenumbers are with the slab held still, so by the reduced mass the stretch of a bond to one of its atoms is too low, by up to about half where that atom is much the lighter. The layer is held still too, so the stretch of a heavy atom's bond to one of its light atoms can be several times too low. The layer's copies are spectators, and whatever the equation names is added to them. Every structure has that same count, which stay whole on the slab but are arranged anew, and its energy is taken against the layer alone, as its own search arranged it, which needn't be the lowest way. What is added can squeeze the spectators into the rest of a small cell, which can cost more than on a wide face at this coverage. Only a metal atom that is added, bare or in a complex, may bond to spectators, and not if one of its ligands is their like. Any other bond to one counts as another species, and so as another step. Whether such a layer would form, or last at a process's temperature, isn't tested here.", "the_layer_alone_in_rev-vdW-DF2": {"copies_by_their_bonds": {"C to 1 Ru (×3); C to 3 Ru (×2); H to 1 Ru": 2}}, "known_errors": ["Against 9 binding energies of H, O and small molecules on Ru, Rh and Ir, derived from measurements, the mean absolute error was 0.33 eV (29% of the mean size) in rev-vdW-DF2, 0.49 (43%) in r²SCAN+rVV10, 0.33 (29%) in optB88-vdW and 0.29 (25%) in RPBE. In rev-vdW-DF2, all of them were too strong. RPBE's error is mostly that of NH₃ and two alkanes, which it binds too weakly or not at all. In rev-vdW-DF2, 7 differences between them of over 0.2 eV (0.61 on average) were 25% off, and 100% had the right sign. So rev-vdW-DF2 missed our pass mark (0.2 eV and 25%, with differences under 50% off and 85% right in sign). Trends between faces are barely tested. No measured case had a halogen, a precursor or a large ligand, or was on Mo or a compound.", "That check is of clean faces. Among spectators only two values were checked, water's binding among O on Ru and CO's barrier to burning among O on Rh (with 0.44 of a layer, against the measured 0.5), and the mean absolute error was 0.18 eV (20% of the mean size) in rev-vdW-DF2, 0.33 (37%) in r²SCAN+rVV10, 0.18 (21%) in optB88-vdW and 0.27 (30%) in RPBE. These are too few for a pass.", "A lower arrangement may exist. A fragment that is no step's reactant has seldom had such a start.", "Of 161 random states and tops on covered faces, a search twice as long from another seed found one lower by over 0.1 eV for 29 (18%), by 1.12 eV at most, and only a higher one for 25. It found one for 1 of the 2 that had none.", "In 14 random cases with no spin in the narrower cells, VASP's r²SCAN+rVV10 gave the saddles' heights over their two ends within 0.008 eV of this program's on average (1.0% of their mean size), and 0.04 eV at worst."], "search": "The learned potential PET-MAD relaxed 73 starts, and then 32 changes to the lowest. Some were set aside, as it broke up (3 starts). Another learned potential relaxed the lowest again. DFT relaxed 4 of the proposed structures.", "reaction": "HCHO(g) → HCHO*", "its_energy_eV": {"covered": {"rev-vdW-DF2": -1.49, "r²SCAN+rVV10": -1.68, "optB88-vdW": -1.49, "RPBE": -0.61, "range": "1.07 eV, 81% of their mean size (0.19 eV without RPBE)", "signs": "agree"}, "clean": {"rev-vdW-DF2": -1.39, "r²SCAN+rVV10": -1.61, "optB88-vdW": -1.36, "RPBE": -0.59}}, "rise_from_the_clean_face_eV": {"rev-vdW-DF2": -0.09, "r²SCAN+rVV10": -0.07, "optB88-vdW": -0.13, "RPBE": -0.02, "range": "0.11 eV, of values near zero (0.06 eV without RPBE)", "signs": "too near zero to tell"}, "in_rev-vdW-DF2": {"bonded": "C to 1 Ru; O to 2 Ru", "bonded_on_the_clean_face": "C to 1 Ru; O to 2 Ru", "bonds_to_the_slab_Å": {"C1–Ru(s)": [2.14], "O4–Ru(s)": [2.15, 2.15]}, "own_bonds_Å": {"C1–H2": 1.1, "C1–H3": 1.11, "C1–O4": 1.42}, "bader_charge_e": -0.67, "bader_charges_e": {"C1": 0.3, "H2": 0.01, "H3": -0.01, "O4": -0.98}, "work_function_eV": {"the_layer_alone": 3.85, "with_it": 3.84}, "wavenumbers_cm-1": "165 202 248 384 467 612 875 1083 1130 1399 2872 2937", "to_the_nearest_spectators_Å": ["H3–H(l) 2.40", "O4–H(l) 2.58"], "structure_Å": "C1 0.00 0.00 1.87; H2 -0.23 -0.94 2.41; H3 0.71 0.62 2.45; O4 -1.19 0.72 1.60; Ru(s) 0.77 -0.40 -0.08; Ru(s) -1.99 -0.35 -0.09; Ru(s) -0.65 1.91 -0.11; H(l) 2.21 2.38 1.82; H(l) -0.90 2.95 2.85"}, "notes": ["Some of the clean face's values are from a cell of another width."], "run_times": ["a search for a fragment's layers with the learned potential PET-MAD (244 atoms): 5,777 s on 16 vCPUs (AMD EPYC).", "anneals by molecular dynamics, and relaxations with a learned potential, and not DFT (136 atoms): 109 s on one shared H100.", "relaxations with a learned potential, and not DFT, 2 runs (136 to 140 atoms): 1 s each on one shared H100.", "rev-vdW-DF2 relaxation of a slab in our DFT code, 8 runs (136 to 140 atoms): 282 to 843 s each on 16 vCPUs (AMD EPYC, Intel Xeon).", "rev-vdW-DF2 single point on a slab in our DFT code, with a search for lower electronic states, 4 runs (136 to 140 atoms): 92 to 1,226 s each on 16 vCPUs (AMD EPYC, Intel Xeon).", "a search for a fragment's poses with the learned potential PET-MAD (104 atoms): 192 s on 16 vCPUs (AMD EPYC).", "a search for a fragment's poses among spectators with the learned potential PET-MAD (140 atoms): 450 s on 16 vCPUs (Intel Xeon).", "r²SCAN+rVV10 single point on a slab in our DFT code, with a search for lower electronic states, 2 runs (136 to 140 atoms): 489 to 1,027 s each on 16 vCPUs (AMD EPYC, Intel Xeon).", "optB88-vdW single point on a slab in our DFT code, with a search for lower electronic states, 2 runs (136 to 140 atoms): 114 to 145 s each on 16 vCPUs (AMD EPYC).", "RPBE single point on a slab in our DFT code, with a search for lower electronic states, 2 runs (136 to 140 atoms): 90 to 117 s each on 16 vCPUs (AMD EPYC).", "rev-vdW-DF2 force constants of an adsorbate by finite differences in our DFT code (140 atoms): 1,297 s on 16 vCPUs (Intel Xeon)."]}